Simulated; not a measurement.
{"formula": "RuGe", "space_group": "P2_13", "property": "pair of antisites", "of": {"defect": "Ge and Ru on each other's sites", "charge": 0}, "method": {"name": "r²SCAN supercell, relaxed in a fixed cell", "program": "dft", "known_error": "It wasn't checked against measurement; in seven tests a larger cell changed it by up to 0.34 eV, and may change it by more where the two atoms aren't neighbours or leave their sites."}, "notes": ["Two nearby atoms of unlike elements, from among Ge and Ru, were exchanged in a supercell of 72 atoms that repeats every 10.9 Å, and all atoms were relaxed in the fixed cell.", "Only the neutral defect was calculated, though in a crystal with a gap a charged one may cost less.", "The remaining notes are on the crystal's structure and ground state.", "In an intermetallic compound, boride, carbide or silicide of a transition metal, the gap in r²SCAN can be too wide as well as too narrow."], "caution": "The crystal's structure or ground state is in some doubt; see the notes after the results.", "values": {"energy_to_exchange_two_nearby_atoms_eV": 2.65}, "structure": {"cell": {"a": 4.854}, "sites": [["Ru", "4a", 0.3727, 0.3727, 0.3727], ["Ge", "4a", 0.6639, 0.6639, 0.6639]], "relaxed_in": "r²SCAN", "starting_structure": "a calculated one from the Materials Project"}, "ground_state": {"method": "r²SCAN", "program": "dft", "energy_above_hull_meV_per_atom": 7, "magnetic_order": "none"}, "notes_on_the_results": {"notes": ["The cheapest pair is Ge–Ru (2.45 Å), whose exchange takes 2.65 eV.", "The mean distance to the atoms that were nearest to each site goes from 2.47 to 2.68 Å with Ru on Ge's site (1 Ge and 3 Ru, which end at 2.43 to 2.76 Å) and from 2.47 to 2.63 Å with Ge on Ru's site (1 Ru and 3 Ge, which end at 2.43 to 2.70 Å). The distances that shorten by 0.4 Å or more, to under 3.6 Å, are 3 Ge–Ru from 3.02 to 2.59 Å.", "The crystal's gap in r²SCAN is 0.18 eV, and the swap leaves no level deep in it, and no free electrons or holes.", "A learned potential (PET-OMat) gave DFT its first guess, and found no other low minimum by pushing the atoms around this pair, leaving aside any in which it goes back. Further pairs were relaxed only with that potential, which puts Ge–Ru (2.47 Å) and Ge–Ru (2.80 Å) higher, though it can misrank them.", "The remaining notes are on the crystal's structure and ground state.", "Learned potentials relaxed some other structures of this formula and put them higher, and DFT didn't calculate them, so one may still be lower."]}, "run_times": {"this_property": ["The learned potential PET-OMat, relaxations of a supercell with an antisite pair (72 atoms, 3 defect positions): 34 s on 16 vCPUs (AMD EPYC).", "r²SCAN relaxation in a fixed cell, 2 runs (72 atoms, 16 k-points): 92 s (4 steps) and 1.8 min (6 steps) on 16 vCPUs (AMD EPYC).", "r²SCAN single point, 4 runs: from 10 s (8 atoms, 450 k-points) to 3.2 min (72 atoms, 16 k-points, spin-polarised) on 16 vCPUs (AMD EPYC), summing to 8.8 min.", "r²SCAN single point (8 atoms, 144 k-points): 10 s on 4 vCPUs (AMD EPYC).", "Together these used 3.4 vCPU-hours.", "Its runs, timed or not, include those on the perfect crystal."]}}